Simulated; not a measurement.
{"formula": "C28H24N2O2S", "space_group": "C2", "property": "orbital make-up of the electronic states", "method": {"name": "r²SCAN+rVV10, with Löwdin's projections of the states", "program": "our DFT code", "known_error": "In our tests on 61 crystals, our DFT code and VASP agreed within 0.05 eV on a centre and 1 point on a share nine times in ten, but another choice of orbitals often changes a share by 10 to 60% of itself, and typically moves a centre by 0.1 eV, or by 0.3 for an early metal's d and 0.7 for a metal's p."}, "notes": ["Our DFT code projects the states on free atoms' orbitals, made orthogonal by Löwdin's method, and our own script averages over energy, so counts and shares are approximate.", "A shell's centre is the mean energy of the middle 80% of its filled states, over all its element's atoms, and its marks are the means around their 10% and 90% points. Its count includes its share of the bonds, so a formally empty shell has one too.", "Energies are from the valence-band top, and states are counted down to −12 eV. A shell may have gaps between its marks, so its centre is a mean and needn't be a level. Weight in a distant band can pull a mark far out, and the centre too.", "The shares of the highest filled and the lowest empty state are means over any states that are degenerate with them. Those within 0.3 eV can differ, since a flatter band nearby can outweigh that state.", "The rest of the states lies in shells that aren't named, such as most elements' outer s, or in no orbital, as between the atoms.", "The remaining notes are on the crystal's structure and ground state.", "In a crystal of molecules, the gap in r²SCAN+rVV10 was typically 35 to 45% narrower than by G₀W₀ in our tests."], "caution": "Some of these results are doubtful; see the notes after them.", "values": {"filled_shells": {"C 2p": {"electrons_per_atom": 2.8, "centre_eV": -4.74, "lower_mark_eV": -9.4, "upper_mark_eV": -1.0}, "H 1s": {"electrons_per_atom": 0.7, "centre_eV": -5.68, "lower_mark_eV": -9.7, "upper_mark_eV": -3.0}, "O 2p": {"electrons_per_atom": 4.6, "centre_eV": -3.08, "lower_mark_eV": -6.6, "upper_mark_eV": -0.6}, "N 2p": {"electrons_per_atom": 3.5, "centre_eV": -5.57, "lower_mark_eV": -10.8, "upper_mark_eV": -0.5}, "S 3p": {"electrons_per_atom": 4.0, "centre_eV": -2.21, "lower_mark_eV": -6.1, "upper_mark_eV": 0.0}}, "shares_within_0.3_eV_of_the_valence_band_top_percent": {"C 2p": 48, "S 3p": 22, "N 2p": 14, "O 2p": 12, "H 1s": 2, "the rest": 2}, "shares_within_0.3_eV_of_the_conduction_band_bottom_percent": {"C 2p": 88, "H 1s": 1, "O 2p": 1, "S 3p": 1, "the rest": 8}, "shares_of_the_highest_filled_state_percent": {"S 3p": 39, "C 2p": 36, "N 2p": 12, "O 2p": 9, "H 1s": 2, "the rest": 3}, "shares_of_the_lowest_empty_state_percent": {"C 2p": 87, "S 3p": 2, "H 1s": 1, "the rest": 9}}, "structure": {"cell": {"a": 17.782, "b": 5.278, "c": 13.666, "beta": 122.9}, "sites": [["C", "4c", 0.0387, 0, 0.1729], ["C", "4c", 0.036, 0.1417, 0.9327], ["C", "4c", 0.068, 0.7253, 0.3351], ["C", "4c", 0.0719, 0.7489, 0.4394], ["C", "4c", 0.0776, 0.927, 0.7858], ["C", "4c", 0.1011, 0.1335, 0.7444], ["C", "4c", 0.1135, 0.5296, 0.3205], ["C", "4c", 0.1206, 0.575, 0.5285], ["C", "4c", 0.1413, 0.7464, 0.8561], ["C", "4c", 0.1623, 0.357, 0.4103], ["C", "4c", 0.1659, 0.3782, 0.5142], ["C", "4c", 0.1893, 0.1577, 0.775], ["C", "4c", 0.2288, 0.7694, 0.8846], ["C", "4c", 0.2529, 0.9754, 0.844], ["H", "4c", 0.037, 0.9031, 0.4504], ["H", "4c", 0.0508, 0.2743, 0.6903], ["H", "4c", 0.076, 0.2508, 0.9095], ["H", "4c", 0.0812, 0.004, 0.9986], ["H", "4c", 0.1102, 0.5113, 0.2394], ["H", "4c", 0.1221, 0.589, 0.8888], ["H", "4c", 0.1233, 0.5971, 0.6093], ["H", "4c", 0.1966, 0.203, 0.3978], ["H", "4c", 0.1789, 0.4941, 0.1341], ["H", "4c", 0.2043, 0.2418, 0.5831], ["H", "4c", 0.2096, 0.3198, 0.7461], ["H", "4c", 0.2228, 0.1252, 0.0618], ["O", "4c", 0.1138, 0.9753, 0.1921], ["N", "4c", 0.0123, 0.8958, 0.2418], ["S", "2a", 0, 0.3595, 0]], "relaxed_in": "r²SCAN+rVV10", "starting_structure": "a measured one from the Crystallography Open Database"}, "ground_state": {"method": "r²SCAN+rVV10", "program": "our DFT code", "energy_above_hull_meV_per_atom": 192, "magnetic_order": "none"}, "notes_on_the_results": {"notes": ["What a shell has below the lowest energy that is counted, as in the 2s bands of N, O and F, is left out, so its count can be short. That limit may run through a band here, so the marks and centres of N 2p may depend on it.", "The remaining notes are on the crystal's structure and ground state.", "Its volume ends 8% smaller than in the measured structure from which it began. The calculation leaves out thermal and zero-point expansion."]}, "run_times": {"this_property": ["Our DFT code, r²SCAN+rVV10 single point with density of states (57 atoms, 5×5×5 k-mesh, 12×12×12 k-mesh for the density of states): 10 min on 16 vCPUs (AMD EPYC)."]}}